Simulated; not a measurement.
{"title": "HCl turning NH₂ into NH₃, on bare ZrN(100) (after 2 HCl)", "sort": "an anion's removal by an acid", "process": "chemical etching, by neutral molecules or atoms in a vacuum, with no ions, light or solvent", "equation": "*Zr + *NH₂ + HCl(g) → *Zr–Cl + NH₃(g)", "notation": "A star marks an atom that is bound to the rest of the solid, a dot a dangling bond, and (g) one molecule or atom in the gas. A cation is written with every halogen that touches it, shared ones included, and without its other anions, so that isn't its valence.", "surface": "bare ZrN(100). The surface had already been through *Zr + *N + HCl(g) → *Zr–Cl + *N–H. Then came *Zr + *NH + HCl(g) → *Zr–Cl + *NH–H. Each earlier step gave the lowest such product that a search found, whatever its barrier.", "molecules": ["HCl, hydrogen chloride"], "series": [{"series": "A molecule parts over two of the surface's atoms (the etchant: HCl; the proton's relay: none; the earlier steps: 2 × HCl on one anion; the atoms to which its halves are drawn: a cation and NH₂)", "what_changes": "the surface and its site", "here": "bare ZrN(100); Zr and NH₂"}, {"series": "A molecule parts over two of the surface's atoms (the etchant: HX; the proton's relay: none; the surface: bare ZrN(100); the earlier steps: 2 × HX on one N; the atoms to which its halves are drawn: Zr and NH₂)", "what_changes": "the halogen X", "here": "Cl"}], "method": {"slab": "The slab was cut from the bulk crystal, with 4 atomic layers. The lowest 2 are held at the bulk's places. For this record DFT relaxed all but the 52 held atoms of the slab's 108 (Zr₅₂N₅₂H₂Cl₂), in a periodic cell of 11.67 by 11.67 Å at 90° (1.36 nm²) that is 25 Å high.", "dft": "Plane-wave PAW DFT, with a cutoff of 510 eV (around which the plane waves fade out), a 3×3 mesh of k-points centred on Γ, Gaussian smearing of 0.2 eV and a dipole correction. Each gas is one molecule in a box, at the same cutoff. Structures were converged on r²SCAN+rVV10's own forces, to 0.03 eV/Å unless a doubt says otherwise, by our optimiser, in which a learned potential only chooses the next point. Each energy is then a single point with a search for lower electronic states, magnetic ones included. The values in rev-vdW-DF2 and RPBE are such single points on r²SCAN+rVV10's structures, and not those methods' own minima or saddles. RPBE has no dispersion term, so can put a state that dispersion binds, as it does a large adsorbed molecule, far too high.", "search": "Paths were searched with the potential PET-MAD (PET-MAD-S 1.6, learned from r²SCAN without spin), with D3(BJ) added. From 4 choices of reacting atoms it relaxed 100 poses with the bonds half made, tried to climb from 6 of them to saddles, and drove the bonds from 10 other starts, and found 7 paths, repeats included. The choices were of these sorts: over two bonded atoms; over two atoms that aren't bonded. 4 of the lowest paths were then tried in DFT. The record gives one that runs downhill from the gas if there is one, and otherwise the lowest, preferring those without side reactions. Each saddle has a negative curvature in DFT, and was followed down on both sides. A lower path, or another reaction altogether, may exist. Any barrier between the gas and the path's start wasn't searched for in DFT. Beside those counts, a second search from 24 new starts, with another learned potential, offered DFT one further path. The lowest product was also sought by a second search, from new starts. DFT also relaxed another form of the surface before the step, which was built with the same rearrangement as in one of the step's products.", "zero_point_terms": "They are harmonic, from the vibrations of 19 atoms at and around the reacting bonds, with all the others held.", "warnings": "The optimiser's points go through the program's interface for dynamics, which can warn of a trajectory's energy whenever the search jumps to an unrelated structure. A real change of electronic state at a given structure shows against its single point, and is then listed as a doubt."}, "known_errors": ["This sort of step hasn't been checked against measurements. Where 17 saddles from the same search were set against experiments, mostly for small molecules on silicon and metals, r²SCAN+rVV10's energy from the gas was off by 0.38 eV on average (70% of their mean size), and too low in 16. In a related check of 14 measured bonds of H, O, Cl and I atoms to metals, r²SCAN+rVV10 overbound by a mean 12% (28% in the four with a halogen), where RPBE erred by 5%.", "In a random 44 steps with a whole barrier, a harder search from another seed moved that by a mean 0.04 eV (3%), and lowered no highest saddle by over 0.05 eV, but in two it found only a barrier 0.3 or 0.5 eV (5 or 48%) higher. Of eight with a partial or stray path, it lowered one by 1.05 eV (75% of those barriers' mean). Of 11 with no barrier, it gave a saddle in one. ", "Energies are electronic ones, extrapolated to no smearing, with no zero-point, thermal or entropy terms and no spin–orbit coupling. They hold for this slab and coverage, and the slab's size wasn't varied for this case.", "A surface that earlier steps prepared may not be in its lowest form. "], "doubts": ["Some of these results are doubtful; see the notes after them."], "reacting_bonds": {"mechanism_searched": "The molecule's Cl goes to Zr. Its H goes to NH₂, which leaves as NH₃.", "site_and_mechanism": "over two atoms that aren't bonded", "bonds_to_form": ["Zr83–Cl109", "N92–H110"], "bonds_to_break": ["Cl109–H110"], "bonds_free_to_break_or_stay": ["N92–Zr80", "N92–Zr84"]}, "outcome": "One saddle was found on the path. The step's largest rise is from the path's end to the products apart.", "values": [{"quantity": "barrier, for a later part of the step", "definition": "The energy of the saddle less that of the adsorbed complex. The path itself starts 0.40 eV above the latter, and no barrier between those two was calculated.", "eV": {"r²SCAN+rVV10": 0.41, "rev-vdW-DF2": 0.38, "RPBE": 0.37}, "agreement": "The slab's 2 methods with dispersion span 0.03 eV, or 7% of r²SCAN+rVV10's value.", "zero_point_term_to_add_eV": {"r²SCAN+rVV10": 0.03}}, {"quantity": "saddle's energy from the gas, for a later part of the step", "definition": "The energy of the saddle less that of the reactants apart. It's negative where the saddle lies below the gas's level.", "eV": {"r²SCAN+rVV10": -0.48, "rev-vdW-DF2": -0.41, "RPBE": -0.03}, "agreement": "The slab's 2 methods with dispersion agree on the sign, and span 0.07 eV, or 15% of r²SCAN+rVV10's value.", "zero_point_term_to_add_eV": {"r²SCAN+rVV10": 0.02}}, {"quantity": "reverse barrier, for a part of the step", "definition": "The energy of the saddle less that of the path's end.", "eV": {"r²SCAN+rVV10": 1.95, "rev-vdW-DF2": 1.85, "RPBE": 1.93}, "agreement": "The slab's 2 methods with dispersion span 0.10 eV, or 5% of r²SCAN+rVV10's value.", "zero_point_term_to_add_eV": {"r²SCAN+rVV10": -0.14}}, {"quantity": "largest rise", "definition": "Each method's own largest rise from one state to a later one, between the reactants and the products, among the states that it calculated. In r²SCAN+rVV10 it's from the path's end to the products apart. In r²SCAN+rVV10 its surface after the step lies 0.24 eV above the lowest product found, so a better way to the gas may need up to that much less.", "eV": {"r²SCAN+rVV10": 1.54, "rev-vdW-DF2": 1.4, "RPBE": 0.96}, "agreement": "The slab's 2 methods with dispersion span 0.14 eV, or 9% of r²SCAN+rVV10's value.", "zero_point_term_to_add_eV": {"r²SCAN+rVV10": -0.12}}, {"quantity": "adsorption energy", "definition": "The energy of the adsorbed complex less that of the reactants apart. It's negative where the gas binds, before it reacts. Only places near the reacting sites were searched.", "eV": {"rev-vdW-DF2": -0.79, "RPBE": -0.4}, "zero_point_term_to_add_eV": {"r²SCAN+rVV10": -0.01}}, {"quantity": "reaction energy"}, {"quantity": "reaction energy to the lowest product found"}, {"quantity": "reaction energy before anything leaves"}, {"quantity": "desorption energy of what leaves", "definition": "The energy of the products apart less that of the path's end. It includes the surface's relaxation afterwards, and no barrier to it was searched for. In r²SCAN+rVV10 its surface after the step lies 0.24 eV above the lowest product found, so a better way to the gas may need up to that much less.", "eV": {"r²SCAN+rVV10": 1.54, "rev-vdW-DF2": 1.4, "RPBE": 0.96}, "agreement": "The slab's 2 methods with dispersion agree on the sign, and span 0.14 eV, or 9% of r²SCAN+rVV10's value. RPBE, without dispersion, has the same sign as r²SCAN+rVV10.", "zero_point_term_to_add_eV": {"r²SCAN+rVV10": -0.12}}, {"quantity": "reaction energy, from a lower form of the surface"}], "states": {"about": "All of these are r²SCAN+rVV10's, unless a key names another method. An atom's number is its place in the cell, and a bonded neighbour is any atom within about 1.3 times the sum of the covalent radii, which at a saddle can be a mere contact. Energies count from the surface before the step, with any arriving gas far away. An imaginary wavenumber is from DFT's curvature along a direction that the optimiser's model gave, so its size is a lower limit. Stiff vibrations are the harmonic ones above 1300 cm⁻¹, of the atoms around the reacting bonds alone. Where a molecule has no bound empty level, its LUMO is a state of its box. A d band's centre is taken from 10 eV below the Fermi level to 5 eV above. The dipole is the whole cell's, and is positive where its positive end is on top.", "in_order": [{"state": "the surface before the step", "is": "a minimum", "lengths_Å": {"N92–Zr80": 2.3, "N92–Zr84": 2.29}, "stiff_vibrations_per_cm": [1506, 3422, 3514], "bonded_neighbours_Å": {"Zr80": "N94 2.21, N67 2.27, N92 2.30, N102 2.30, N93 2.36", "Zr83": "N95 2.19, N70 2.25, N96 2.31, N104 2.33, Cl107 2.72", "Zr84": "N97 2.23, N71 2.27, N92 2.29, N96 2.29, N93 2.37", "N92": "H106 1.02, H108 1.02, Zr84 2.29, Zr80 2.30"}, "bader_charges_e": {"Zr80": 1.91, "Zr83": 1.85, "Zr84": 1.91, "N92": -1.4}, "work_function_eV": 3.27, "d_band_centres_from_the_fermi_level_eV": {"Zr80": 0.96, "Zr83": 0.9, "Zr84": 0.96}, "dipole_e_Å": -0.43}, {"state": "the arriving gas", "is": "a molecule of HCl", "lengths_Å": {"Cl109–H110": 1.28}, "stiff_vibrations_per_cm": [2972], "bonded_neighbours_Å": {"Cl109": "H110 1.28", "H110": "Cl109 1.28"}, "bader_charges_e": {"Cl109": -0.29, "H110": 0.29}, "homo_lumo_gap_eV": {"r²SCAN+rVV10": 7.77}}, {"state": "the adsorbed complex", "is": "a minimum off the path, the lowest that was found with the gas whole, which may lie at another site", "lengths_Å": {"Cl109–H110": 1.49, "Cl109–Zr83": 2.67, "H110–Cl107": 1.63}, "stiff_vibrations_per_cm": [1533, 3413, 3533], "bonded_neighbours_Å": {"Zr83": "N95 2.17, N70 2.26, N96 2.30, N104 2.30, Cl109 2.67", "Cl107": "H110 1.63, Zr79 2.64", "Cl109": "H110 1.49, Zr83 2.67", "H110": "Cl109 1.49, Cl107 1.63"}, "bader_charges_e": {"Zr83": 1.83, "Cl107": -0.64, "Cl109": -0.57, "H110": 0.42, "sum over the atoms from the gas": -0.16}, "work_function_eV": 3.49, "dipole_e_Å": -0.6, "other_bonds_since_the_reactants": "Cl107–H110 formed, and Zr83–Cl107 parted"}, {"state": "the path's start", "is": "a minimum", "energy_eV": -0.48, "lengths_Å": {"Zr83–Cl109": 2.83, "N92–H110": 2.58, "Cl109–H110": 1.3, "N92–Zr80": 2.34, "N92–Zr84": 2.3}, "other_bonds_since_the_reactants": "Zr83–Cl107 parted"}, {"state": "the saddle", "is": "a saddle", "energy_eV": -0.48, "lengths_Å": {"Zr83–Cl109": 2.79, "N92–H110": 1.97, "Cl109–H110": 1.33, "N92–Zr80": 2.38, "N92–Zr84": 2.34}, "angles_deg": {"H110–Cl109–Zr83": 84, "Cl109–H110–N92": 158, "Zr80–N92–H110": 148, "Zr84–N92–H110": 89}, "imaginary_wavenumber_per_cm": 60, "stiff_vibrations_per_cm": [1535, 2260, 3335, 3428], "bonded_neighbours_Å": {"Zr80": "N94 2.22, N67 2.24, N93 2.32, N102 2.32, N92 2.38", "Zr83": "N95 2.16, N70 2.23, N96 2.30, N104 2.30, Cl109 2.79", "Zr84": "N97 2.24, N71 2.25, N96 2.30, N93 2.33, N92 2.34", "N92": "H108 1.02, H106 1.02, Zr84 2.34, Zr80 2.38", "Cl109": "H110 1.33, Zr83 2.79", "H110": "Cl109 1.33"}, "bader_charges_e": {"Zr80": 1.89, "Zr83": 1.81, "Zr84": 1.88, "N92": -1.4, "Cl109": -0.41, "H110": 0.35}, "work_function_eV": 3.51, "dipole_e_Å": -0.61, "other_bonds_since_the_reactants": "Zr83–Cl107 parted"}, {"state": "the path's end", "is": "a minimum", "energy_eV": -2.42, "lengths_Å": {"Zr83–Cl109": 2.7, "N92–H110": 1.02, "Cl109–H110": 2.89, "N92–Zr80": 2.39, "N92–Zr84": 4.29}, "stiff_vibrations_per_cm": [1642, 1647, 3340, 3471, 3545], "bonded_neighbours_Å": {"Zr80": "N94 2.15, N93 2.28, N67 2.28, N102 2.30, N92 2.39", "Zr83": "N95 2.21, N70 2.23, N104 2.30, N96 2.32, Cl109 2.70", "Zr84": "N97 2.20, N71 2.24, N93 2.31, N96 2.32, Cl109 2.63", "N92": "H110 1.02, H108 1.02, H106 1.02, Zr80 2.39", "Cl109": "Zr84 2.63, Zr83 2.70", "H110": "N92 1.02"}, "bader_charges_e": {"Zr80": 1.91, "Zr83": 1.86, "Zr84": 1.85, "N92": -1.2, "Cl109": -0.77, "H110": 0.4}, "work_function_eV": 3.47, "dipole_e_Å": -0.59, "other_bonds_since_the_reactants": "Zr84–Cl109 formed, and Zr83–Cl107 parted"}, {"state": "the surface after the step", "is": "a minimum", "lengths_Å": {"Zr83–Cl109": 2.91}, "bonded_neighbours_Å": {"Zr80": "N67 2.20, N94 2.21, N93 2.29, N102 2.30, Cl109 2.89", "Zr83": "N70 2.21, N95 2.21, N96 2.30, N104 2.30, Cl109 2.91", "Zr84": "N97 2.21, N71 2.22, N96 2.30, N93 2.31, Cl109 2.67", "Cl109": "Zr84 2.67, Zr80 2.89, Zr83 2.91, Zr79 3.12"}, "bader_charges_e": {"Zr80": 1.81, "Zr83": 1.83, "Zr84": 1.83, "Cl109": -0.8}, "work_function_eV": 3.78, "dipole_e_Å": -0.81, "other_bonds_since_the_reactants": "Zr79–Cl109, Zr80–Cl109 and Zr84–Cl109 formed, and Zr83–Cl107 parted"}, {"state": "the leaving gas", "is": "a molecule of NH₃", "lengths_Å": {"N92–H110": 1.01}, "stiff_vibrations_per_cm": [1669, 1669, 3474, 3591, 3592], "bonded_neighbours_Å": {"N92": "H106 1.01, H110 1.01, H108 1.01", "H110": "N92 1.01"}, "bader_charges_e": {"N92": -1.05, "H110": 0.35}, "homo_lumo_gap_eV": {"r²SCAN+rVV10": 6.23}}]}, "structures": {"about": "Positions in Å of the reacting groups and the atoms that hold them, with the vacuum along +z. The minima and saddles are r²SCAN+rVV10's. The slab is periodic in its plane, so two bonded atoms may be printed a cell apart.", "the path's start": "N67 -0.01 0.01 10.63; N70 0.88 -4.49 10.61; N71 2.70 -1.80 10.62; Zr80 0.04 0.04 12.89; Zr83 0.92 -4.62 12.83; Zr84 2.71 -1.75 12.89; N92 1.16 -1.22 14.50; N93 2.31 0.55 12.82; N94 -0.44 2.21 12.83; N95 1.35 -6.75 12.85; N96 3.13 -4.01 12.93; N97 4.92 -1.34 12.89; N102 -2.23 -0.44 12.88; N104 -1.35 -4.95 12.86; H106 0.50 -1.81 15.02; H108 1.54 -0.55 15.17; Cl109 1.15 -4.66 15.65; H110 1.71 -3.49 15.61", "the saddle": "N67 -0.01 0.02 10.63; N70 0.88 -4.49 10.61; N71 2.70 -1.80 10.63; Zr80 0.04 0.04 12.88; Zr83 0.92 -4.62 12.84; Zr84 2.71 -1.75 12.88; N92 1.13 -1.27 14.54; N93 2.30 0.54 12.84; N94 -0.44 2.21 12.83; N95 1.35 -6.74 12.85; N96 3.14 -4.02 12.90; N97 4.91 -1.35 12.89; N102 -2.23 -0.44 12.87; N104 -1.35 -4.95 12.86; H106 0.34 -1.72 15.00; H108 1.51 -0.60 15.21; Cl109 1.22 -4.34 15.60; H110 1.45 -3.06 15.31", "the path's end": "N67 -0.01 0.01 10.61; N70 0.89 -4.50 10.65; N71 2.70 -1.80 10.62; Zr80 -0.02 0.13 12.90; Zr83 0.94 -4.55 12.88; Zr84 2.77 -1.80 12.86; N92 -0.17 0.17 15.28; N93 2.24 0.45 12.95; N94 -0.45 2.23 12.80; N95 1.36 -6.71 12.85; N96 3.21 -4.08 12.83; N97 4.93 -1.36 12.89; N102 -2.26 -0.43 12.87; N104 -1.33 -4.94 12.90; H106 -0.87 -0.52 15.58; H108 -0.45 1.09 15.62; Cl109 1.34 -2.75 14.86; H110 0.69 -0.08 15.75"}, "notes_on_the_results": {"doubts": ["One of the potential's lowest adsorbed complexes reacted as DFT relaxed it, by this step or another, so there may be a way with no barrier.", "By the path's start Cl107 has already moved by over 1 Å, with Zr83–Cl107 parted. No saddle was located for that, and one may lie higher."]}, "run_times": ["search for the lowest product with the learned potential PET-MAD and D3(BJ), 3 runs (106 to 110 atoms): 178 to 306 s each on 16 vCPUs (AMD EPYC, Intel Xeon).", "r²SCAN+rVV10 relaxation, with the learned potential PET-MAD choosing the steps, 17 runs (104 to 110 atoms): 127 to 918 s each on 16 vCPUs (AMD EPYC, AMD EPYC 9755, Intel Xeon, Intel Xeon 6975P-C).", "r²SCAN+rVV10 single point, with a search for lower electronic states, 20 runs (104 to 110 atoms): 629 to 2,407 s each on 16 vCPUs (AMD EPYC, AMD EPYC 9755, Intel Xeon).", "r²SCAN+rVV10 relaxation of a molecule in the DFT code, with the learned potential PET-MAD choosing the steps, 3 runs (2 to 4 atoms): 11 to 35 s each on 8 vCPUs (AMD EPYC, Intel Xeon).", "r²SCAN+rVV10 single point of a molecule in the DFT code, with a search for lower electronic states, 3 runs (2 to 4 atoms): 14 to 21 s each on 8 vCPUs (AMD EPYC, AMD EPYC 9755).", "relaxations with the learned potential PET-MAD and D3(BJ), 2 runs (106 to 108 atoms): 136 to 170 s each on 8 vCPUs (AMD EPYC, Intel Xeon).", "search for the step's paths with the learned potential PET-MAD and D3(BJ) (110 atoms): 3,232 s on 16 vCPUs (AMD EPYC).", "starts for a second search with the learned potential PET-MAD and D3(BJ) (110 atoms): 216 s on 8 vCPUs (Intel Xeon).", "searches for saddles and their ends with a learned potential, and not DFT (110 atoms): 93 s on one shared H100.", "single points on a second search's paths with the learned potential PET-MAD and D3(BJ) (110 atoms): 86 s on 4 vCPUs (AMD EPYC).", "r²SCAN+rVV10 search for saddles and their ends in the DFT code, with the learned potential PET-MAD choosing the steps (110 atoms): 5,887 s on 16 vCPUs (Intel Xeon).", "first guesses at the step's saddles with the learned potential PET-MAD and D3(BJ) (110 atoms): 232 s on 16 vCPUs (Intel Xeon).", "relaxations with a learned potential, and not DFT (106 atoms): 15 s on one shared H100.", "checks of the proposed structures with the learned potential PET-MAD and D3(BJ) (110 atoms): 32 s on 8 vCPUs (AMD EPYC).", "rev-vdW-DF2 single point, with a search for lower electronic states, 3 runs (106 to 108 atoms): 499 to 1,199 s each on 16 vCPUs (AMD EPYC, AMD EPYC 9755, Intel Xeon).", "RPBE single point, with a search for lower electronic states, 3 runs (106 to 108 atoms): 396 to 676 s each on 16 vCPUs (AMD EPYC, AMD EPYC 9755, Intel Xeon).", "rev-vdW-DF2 single point of a molecule in the DFT code, with a search for lower electronic states, 2 runs (2 to 4 atoms): 8 to 12 s each on 8 vCPUs (AMD EPYC).", "RPBE single point of a molecule in the DFT code, with a search for lower electronic states, 2 runs (2 to 4 atoms): 5 to 9 s each on 8 vCPUs (AMD EPYC).", "rev-vdW-DF2 single points on 4 structures in the DFT code, with a search for lower electronic states (110 atoms): 2,883 s on 16 vCPUs (AMD EPYC 9755).", "RPBE single points on 4 structures in the DFT code, with a search for lower electronic states (110 atoms): 3,994 s on 16 vCPUs (Intel Xeon).", "r²SCAN+rVV10 force constants by finite differences in the DFT code, 5 runs (106 to 110 atoms): 6,193 to 11,761 s each on 16 vCPUs (AMD EPYC 9755, Intel Xeon).", "r²SCAN+rVV10 force constants by finite differences in the DFT code, 2 runs (2 to 4 atoms): 21 to 50 s each on 8 vCPUs (AMD EPYC)."]}